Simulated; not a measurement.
{"formula": "HfSe3", "space_group": "P2_1/m", "property": "orbital make-up of the electronic states", "method": {"name": "r²SCAN+rVV10, with Löwdin's projections of the states", "program": "our DFT code", "known_error": "In our tests on 61 crystals, our DFT code and VASP agreed within 0.05 eV on a centre and 1 point on a share nine times in ten, but another choice of orbitals often changes a share by 10 to 60% of itself, and typically moves a centre by 0.1 eV, or by 0.3 for an early metal's d and 0.7 for a metal's p."}, "notes": ["Our DFT code projects the states on free atoms' orbitals, made orthogonal by Löwdin's method, and our own script averages over energy, so counts and shares are approximate.", "A shell's centre is the mean energy of the middle 80% of its filled states, over all its element's atoms, and its marks are the means around their 10% and 90% points. Its count includes its share of the bonds, so a formally empty shell has one too.", "Energies are from the valence-band top, and states are counted down to −17 eV. A shell may have gaps between its marks, so its centre is a mean and needn't be a level. Weight in a distant band can pull a mark far out, and the centre too.", "The shares of the highest filled and the lowest empty state are means over any states that are degenerate with them. Those within 0.3 eV can differ, since a flatter band nearby can outweigh that state.", "The rest of the states lies in shells that aren't named, such as most elements' outer s, or in no orbital, as between the atoms. Most metals' empty p shells aren't projected on, so their neighbours' counts and shares take in part of that weight.", "These states are calculated without spin–orbit coupling, which would split Hf 5d and Se 4p.", "The remaining notes are on the crystal's structure and ground state.", "With spin–orbit coupling a gap in r²SCAN+rVV10 is usually too narrow, so it needn't be nearer the real one than the gap without."], "caution": "The crystal's structure or ground state is in some doubt; see the notes after the results.", "structure": {"cell": {"a": 5.404, "b": 3.726, "c": 9.463, "beta": 97.66}, "sites": [["Hf", "2e", 0.2139, 0.25, 0.3435], ["Se", "2e", 0.047, 0.25, 0.8259], ["Se", "2e", 0.6118, 0.25, 0.8307], ["Se", "2e", 0.7372, 0.25, 0.4469]], "relaxed_in": "r²SCAN+rVV10", "starting_structure": "a calculated one from the Materials Project"}, "values": {"filled_shells": {"Hf 5d": {"electrons_per_atom": 2.8, "centre_eV": null, "lower_mark_eV": null, "upper_mark_eV": -0.9}, "Se 4p": {"electrons_per_atom": 4.3, "centre_eV": -2.94, "lower_mark_eV": -5.5, "upper_mark_eV": -1.0}}, "shares_within_0.3_eV_of_the_valence_band_top_percent": {"Se 4p": 84, "Hf 5d": 15, "the rest": 2}, "shares_within_0.3_eV_of_the_conduction_band_bottom_percent": {"Se 4p": 84, "Hf 5d": 6, "the rest": 10}, "shares_of_the_highest_filled_state_percent": {"Se 4p": 90, "Hf 5d": 9, "the rest": 1}, "shares_of_the_lowest_empty_state_percent": {"Se 4p": 84, "Hf 5d": 6, "the rest": 10}}, "ground_state": {"method": "r²SCAN+rVV10", "program": "our DFT code", "energy_above_hull_meV_per_atom": 0, "magnetic_order": "none"}, "notes_on_the_results": {"notes": ["Part of Hf 5d lies far down, among the s bands, which pull its lower mark down to −11.0 eV, and can pull its centre too, which comes out at −3.33 eV, so neither is given as a value.", "The remaining notes are on the crystal's structure and ground state.", "At its size, the gap in r²SCAN+rVV10 is typically 20 to 40% too narrow, by our tests, and can be under half the real one."]}, "run_times": {"this_property": ["Our DFT code, r²SCAN+rVV10 single point with density of states (8 atoms, 144 k-points, 990-point k-mesh for the density of states): 27 s on 16 vCPUs (Intel Xeon)."]}}